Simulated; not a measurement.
{"formula": "YVPt6", "space_group": "P4/mmm", "property": "plasma frequency and Fermi velocity", "method": {"name": "r²SCAN", "program": "The DFT code and BoltzTraP2 26.3.1", "known_error": "In our tests on 28 metals, its plasma frequencies missed the measured ones by 13% in the median and were mostly too high, most of all in the magnets Fe and FeSn, at 1.7 and 2.6 times the measured."}, "notes": ["BoltzTraP2 interpolated the bands from 1309 irreducible k-points. The sums over the Fermi surface are at 300 K, without spin–orbit coupling. The plasma frequency is Drude's, unscreened. All electrons are taken to have one mean free path λ, which isn't calculated. Correlations that make electrons heavier are left out.", "These are the figures of the magnetic order that is given, and can change much with that order.", "The remaining notes are on the crystal's structure and ground state.", "r²SCAN can give a metal moments that are too large, or that the real one lacks, and can choose the wrong order."], "structure": {"cell": {"a": 3.99, "c": 8.035}, "sites": [["Y", "1a", 0, 0, 0], ["V", "1b", 0, 0, 0.5], ["Pt", "1c", 0.5, 0.5, 0], ["Pt", "1d", 0.5, 0.5, 0.5], ["Pt", "4i", 0, 0.5, 0.2669]], "relaxed_in": "r²SCAN", "starting_structure": "a calculated one from the Alexandria database"}, "values": {"plasma_frequency_eV": 3.37, "rms_fermi_velocity_1e5_m_per_s": 3.44, "resistivity_times_mean_free_path_1e-16_ohm_m2": 16.6, "lowest_plasma_frequency_eV": 2.13, "highest_plasma_frequency_eV": 3.84, "resistivity_times_mean_free_path_along_best_axis_1e-16_ohm_m2": 13.1, "resistivity_times_mean_free_path_along_worst_axis_1e-16_ohm_m2": 36.6}, "ground_state": {"method": "r²SCAN", "program": "dft", "energy_above_hull_meV_per_atom": 16, "magnetic_order": "antiferromagnetic"}, "notes_on_the_results": {"notes": ["The plasma frequency is 3.84 eV in the ab plane and 2.13 along c, with a root mean square of 3.37. On their own k-mesh, these sums have 0.59 states per eV and atom at the Fermi level.", "The resistivity times λ is 13.1 × 10⁻¹⁶ Ω m² in the ab plane and 36.6 along c, with a harmonic mean of 16.6."]}, "run_times": {"this_property": ["r²SCAN single point with band energies, 13 runs (16 atoms, 324 k-points, spin-polarised): from 29 s (bands at 40 k-points) to 2.1 min (bands at 320 k-points) on 16 vCPUs, summing to 15 min.", "BoltzTraP2, band interpolation and Boltzmann transport, 5 runs (16 atoms): from 4 s (30 bands, 40 irreducible k-points) to 20 s (30 bands, 1,309 irreducible k-points) on 4 vCPUs (Intel Xeon), summing to 45 s.", "Together these used 4.0 vCPU-hours."]}}